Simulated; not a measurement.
{"fragment": "CH2NCH2", "formula": "C2H4N", "face": "HfN(100)", "about": "Part of a network of reactions for the thermal atomic layer deposition of HfN on itself. The slab was cut from the crystal at rev-vdW-DF2's lattice (a = 4.529 Å), and is 6.9 Å thick, with its lowest 50% of atoms held and Hf and N outermost. In rev-vdW-DF2 it had the lowest surface energy of 6 endings with the film's own formula, of 6 low-index faces that aren't polar, each in its smallest cell. In rev-vdW-DF2's tests of this slab with Cl, CO and an adatom, a finer k-mesh than the energies' moved an energy of adsorption by up to 0.02 eV (1.1%), a wider cell (where the site was the same) by 0.01 eV (0.6%), and more held layers by 0.07 eV (3.0%), where the percentages are of those energies' mean size. Its low work function can bring the program's warning of density in the vacuum, but 7.5 Å more vacuum moved the energies of NH₃, NH₂ and Br by at most 0.001 eV (0.1% of their binding). Vibrations are taken on a rigid slab, so by the reduced mass the stretch of a bond to one of its N, other than H's, can be a quarter or more too low.", "method": "Plane-wave PAW DFT. rev-vdW-DF2 made the structures and vibrations, from starts that learned potentials proposed, and r²SCAN+rVV10, optB88-vdW and RPBE are single points on those structures. optB88-vdW is close kin to rev-vdW-DF2, so their agreement shows little, and RPBE has no dispersion, so it binds large fragments too weakly. A star marks what is adsorbed. Each fragment is alone in its cell on a clean face, where a film that grows is crowded and rough. Energies are electronic, with no zero-point energy unless they say so. The slab is Hf40N40, with its lowest 40 atoms held, in a cell of 1.03 nm² by 25 Å, with a dipole correction. Its k-mesh is 2×2 shifted for structures and 3×3 for energies, which are extrapolated from a Gaussian smearing of 0.2 eV. Each energy had a search for lower electronic states. rev-vdW-DF2's also tested for a magnet, and the other methods have spin only where it found one. Free molecules and solids were relaxed in rev-vdW-DF2 too, in cells and meshes of their own, and each method has one cutoff for them and the slab. Atoms count as bonded within 1.22 times the sum of their covalent radii plus 0.1 Å, and hollows of different stacking aren't told apart. Wavenumbers are with the slab held still, so by the reduced mass the stretch of a bond to one of its atoms is too low, by up to about half where that atom is much the lighter.", "search": "The learned potential PET-MAD relaxed 112 starts, which were made by docking it at random sites. It then tried 64 changes to the lowest. Another learned potential relaxed 144 more starts. DFT relaxed 5 of the proposed structures.", "known_errors": ["Against 9 binding energies of H, O and small molecules on Ru, Rh and Ir, derived from measurements, the mean absolute error was 0.33 eV (29% of the mean size) in rev-vdW-DF2, 0.49 (43%) in r²SCAN+rVV10, 0.33 (29%) in optB88-vdW and 0.29 (25%) in RPBE. In rev-vdW-DF2, all of them were too strong. RPBE's error is mostly that of NH₃ and two alkanes, which it binds too weakly or not at all. In rev-vdW-DF2, 7 differences between them of over 0.2 eV (0.61 on average) were 25% off, and 100% had the right sign. So rev-vdW-DF2 missed our pass mark (0.2 eV and 25%, with differences under 50% off and 85% right in sign). Trends between faces are barely tested. No measured case had a halogen, a precursor or a large ligand, or was on Mo or a compound.", "A random 75 early fragments were searched again, about three times as hard and from another seed. In rev-vdW-DF2 that found a state over 0.1 eV lower (3% of a mean formation energy) in 6 of them, by at most 0.8 eV. The larger ones among them had had about 50 to 65 starts on PET-MAD, where later ones have 112."], "first_starts_that_became_something_else_on_PET-MAD": {"cyclo[CH2CH2N]*": 3}, "formation_energy_eV": {"reaction": "2 CH4(g) + NH3(g) → CH2NCH2* + 3.5 H2(g)", "rev-vdW-DF2": 1.82, "r²SCAN+rVV10": 1.95, "optB88-vdW": 1.62, "RPBE": 2.78, "range": "1.16 eV, 57% of their mean size (0.33 eV without RPBE)", "signs": "agree"}, "in_rev-vdW-DF2": {"bonded": "C to 1 Hf; N to 1 Hf", "bonds_to_the_slab_Å": {"C1–Hf(s)": [2.44], "N4–Hf(s)": [2.35]}, "own_bonds_Å": {"C1–H2": 1.1, "C1–H3": 1.1, "C1–N4": 1.43, "N4–C5": 1.3, "C5–H6": 1.1, "C5–H7": 1.09}, "bader_charge_e": -0.73, "bader_charges_e": {"C1": -0.01, "H2": -0.03, "H3": -0.01, "N4": -1.22, "C5": 0.5, "H6": 0.02, "H7": 0.02}, "work_function_eV": {"clean": 2.87, "with_it": 2.98}, "d_band_centre_of_the_bonded_atoms_when_clean_eV": 1.44, "largest_move_of_a_slab_atom_Å": 0.17, "wavenumbers_cm-1": "87 129 182 197 306 369 478 597 680 818 869 1022 1113 1219 1387 1409 1517 2899 2965 2970 3081", "poses_and_their_eV_above_it_on_the_structures_mesh": [["C to 1 Hf; N to 1 Hf", 0.0], ["C to 1 Hf (×2); N to 1 Hf", 0.07], ["C to 2 Hf; N to 2 Hf; C to 1 Hf", 0.15]], "structure_Å": "C1 0.00 0.00 2.28; H2 -0.29 -0.65 3.13; H3 -0.42 1.01 2.41; N4 1.42 0.08 2.14; C5 2.20 -0.70 2.82; H6 1.81 -1.36 3.61; H7 3.28 -0.68 2.64; Hf(s) -0.86 -0.36 0.03; Hf(s) 2.13 0.67 -0.02"}, "run_times": ["a search for a fragment's poses with the learned potential PET-MAD (87 atoms): 634 s on 16 vCPUs (Intel Xeon).", "relaxations with a learned potential, and not DFT (87 atoms): 7 s on one shared H100.", "rev-vdW-DF2 relaxation of a slab, 6 runs (80 to 87 atoms): 41 to 364 s each on 16 vCPUs (AMD EPYC, Intel Xeon).", "rev-vdW-DF2 single point on a slab, with a search for lower electronic states, 4 runs (80 to 87 atoms): 50 to 987 s each on 16 vCPUs (AMD EPYC, Intel Xeon).", "r²SCAN+rVV10 single point on a slab, with a search for lower electronic states, 2 runs (80 to 87 atoms): 185 to 314 s each on 16 vCPUs (AMD EPYC).", "optB88-vdW single point on a slab, with a search for lower electronic states, 2 runs (80 to 87 atoms): 68 to 168 s each on 16 vCPUs (AMD EPYC, Intel Xeon).", "RPBE single point on a slab, with a search for lower electronic states, 2 runs (80 to 87 atoms): 60 to 140 s each on 16 vCPUs (AMD EPYC, Intel Xeon).", "rev-vdW-DF2 force constants of an adsorbate by finite differences in the DFT code, 2 runs (87 atoms): 293 to 650 s each on 16 vCPUs (AMD EPYC)."]}